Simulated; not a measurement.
{"formula": "Zr2N2Se", "space_group": "P6_3/mmc", "property": "doping limits", "method": {"name": "r²SCAN supercells of the charged native defects, at one k-point, corrected for their size, and set against HSE06's band edges", "program": "VASP 6.6.1, with our DFT code for the band edges and the permittivity, and pydefect 0.10.1 for the correction", "known_error": "Where two crystals' limits differed by 0.75 eV or more, the one with the lower value had reached the higher measured carrier density in 26 of 26 p-type pairs, mostly against three oxides, and 36 of 47 n-type ones, and in wide gaps the limits can be too hopeful by 0.7 eV or more."}, "notes": ["The limits are from vacancies of Zr, N and Se; interstitial Zr, N and Se; the antisites N on Zr, Se on N, Se on Zr, Zr on N, Zr on Se and N on Se. Net charges are in brackets, with any spin. With its electrons paired, each is taken at its usual charges, or, if it has none, at growing charges of both signs, up to one that is too great for it, and beyond 4 only as far as its ions' full charges lead. Unpaired electrons are tried where one of those states has a level for them. A listed state needn't be the defect's stable one anywhere in the gap, and at a high charge may include carriers that the host traps beside it. The supercell has 70 atoms, and its images lie 9.7 Å apart. There, at one mean-value k-point, away from Γ, VASP relaxed 99 defect structures with PBEsol, and then, with r²SCAN, each defect's best at each charge that it held. A relaxation stops, often at its first step in the second functional, once it is predicted to gain under 4 meV more in the first or 8 meV in the second, and that gain is counted. One that runs out of steps may have up to 50 meV left. The size correction (after Kumagai and Oba) uses a static permittivity of 21 to 28 by axis.", "A limit is the Fermi level at which the first of these native defects costs nothing, and says nothing of whether a dopant dissolves or is shallow."], "caution": "The crystal's structure or ground state is in some doubt; see the notes after the results.", "values": {"host_band_gap_eV": 1.16, "p_type_limit_above_valence_band_eV": -0.04, "n_type_limit_below_conduction_band_eV": -1.42, "growth_for_these_limits": "the best for each doping"}, "structure": {"cell": {"a": 3.653, "c": 13.259}, "sites": [["Zr", "4f", "1/3", "2/3", 0.0982], ["N", "4f", "1/3", "2/3", 0.5658], ["Se", "2b", 0, 0, 0.25]], "relaxed_in": "r²SCAN", "starting_structure": "a calculated one from the Materials Project"}, "ground_state": {"method": "r²SCAN", "program": "our DFT code", "energy_above_hull_meV_per_atom": 0, "magnetic_order": "none"}, "notes_on_the_results": {"notes": ["Aligned by the mean electrostatic potential, HSE06's valence-band top lies 0.34 eV below r²SCAN's, and its conduction-band bottom 0.15 eV above r²SCAN's, whose gap is 0.67 eV with the supercell's settings. The chemical potentials are bounded by the crystal's competing phases, calculated in our DFT code with r²SCAN at 0 K, and by N₂ at 1000 K and 1 bar, with free energies from CODATA and the NIST-JANAF tables. Any lower form of its own formula is ignored.", "p-type limit: −0.04 eV, counted from the valence-band top into the gap, and so inside the band. Only with the Fermi level there would the N vacancy (3+) cost nothing. By HSE06's edges that is too near the edge to tell whether p-type doping is hindered. This is in the growth that favours p-type doping most, with chemical potentials, counted from the elements at 0 K, of −3.36 eV for Zr, −1.03 eV for N and −0.69 eV for Se, in equilibrium with N₂ gas at 1000 K and 1 bar and solid ZrSe₂ from the Materials Project.", "In that growth, with the Fermi level at the valence-band top, the formation energies, in the order in which the donors would pin it, are 0.13 eV for the N vacancy (3+), 0.30 eV for the N vacancy (2+, spin 1/2), 0.47 eV for the Se vacancy (2+), 0.76 eV for the N vacancy (+), 3.41 eV for interstitial Zr (4+), 5.15 eV for Zr on Se (6+), 5.77 eV for Zr on N (6+, spin 1/2), 4.96 eV for Zr on Se (5+, spin 1/2), 7.16 eV for Zr on N (7+), 5.32 eV for Zr on N (5+), 4.94 eV for Zr on Se (4+, spin 1), 3.85 eV for interstitial Zr (3+, spin 1/2), 5.69 eV for Zr on N (4+, spin 1/2), 1.55 eV for the Se vacancy (+, spin 1/2), 5.23 eV for interstitial N (3+), 5.30 eV for Zr on Se (3+, spin 1/2), 6.12 eV for Zr on N (3+, spin 1), 2.26 eV for Se on N (+), 5.05 eV for interstitial N (2+, spin 1/2), 6.09 eV for Zr on Se (2+, spin 1), 7.10 eV for Zr on N (2+, spin 1/2), 4.11 eV for interstitial N (+), 7.20 eV for Zr on Se (+, spin 1/2), 8.28 eV for Zr on N (+) and 8.87 eV for N on Zr (+). Where a defect costs more at a greater charge, by these energies it never takes that charge with the Fermi level in the gap. Around the N vacancy (3+), its 4 nearest Zr (at first 2.16 Å away) move about 0.25 Å outwards.", "n-type limit: −1.42 eV, counted from the conduction-band bottom into the gap, and so inside the band. Only with the Fermi level there would the Zr vacancy (4−) cost nothing. This is in the growth that favours n-type doping most, with chemical potentials, counted from the elements at 0 K, of −1.50 eV for Zr, −2.41 eV for N and −1.65 eV for Se, in equilibrium with solid ZrN from our own calculations and solid Zr₂Se₃ (structure by analogy). The limit depends on how stable solid ZrN and solid Zr₂Se₃ really are, for which only a predicted structure was used.", "In that growth, with the Fermi level at the conduction-band bottom, the formation energies, in the order in which the acceptors would pin it, are 5.68 eV for the Zr vacancy (4−), 5.01 eV for interstitial N (3−), 11.01 eV for N on Zr (5−), 10.16 eV for N on Zr (4−, spin 1/2), 5.56 eV for interstitial N (2−, spin 1/2), 3.16 eV for N on Se (−), 10.38 eV for N on Zr (3−), 7.85 eV for Se on Zr (2−), 8.72 eV for interstitial Se (2−), 10.13 eV for N on Zr (2−, spin 1/2), 5.36 eV for interstitial N (−), 8.27 eV for Se on Zr (−, spin 1/2), 9.02 eV for interstitial Se (−, spin 1/2) and 10.41 eV for N on Zr (−). Where a defect costs more at a greater charge, by these energies it never takes that charge with the Fermi level in the gap. Around the Zr vacancy (4−), its 4 nearest N (at first 2.16 Å away) move about 0.2 Å outwards.", "N on Zr (3+), N on Zr (2+), Se on Zr (2+) and Se on Zr (+) are left out, since each doesn't hold that charge here, and takes electrons from the valence band or from distant atoms. The N vacancy (3−), the N vacancy (−), the N vacancy (2−), the Se vacancy (2−), the Se vacancy (−), N on Zr (7−), N on Zr (6−), Se on Zr (4−), Se on Zr (3−), Zr on N (−), Zr on Se (2−) and Zr on Se (−) are left out, since each doesn't hold that charge here, and gives electrons to the conduction band or to distant atoms. Whether a defect holds a charge was tested only in PBEsol or r²SCAN, so a state that is left out might be held with the Fermi level between r²SCAN's band edge and HSE06's. Both limits lie beyond r²SCAN's own band edges, so such a state could pin the Fermi level sooner. A hole or an electron in a wide orbital that is made of a band's own states is taken to move with that band's edge from r²SCAN to HSE06. The formation energies above include that change, which is 0.67 eV for N on Zr (+) and 0.67 eV for Zr on N (7+). Far inside a band, a charge state that wasn't calculated can form first. So may one that the defect doesn't hold at the band's edge. Such a limit can therefore be too hopeful, by up to about 1 eV.", "The remaining notes are on the crystal's structure and ground state.", "Learned potentials relaxed some other structures of this formula and put them higher, and DFT didn't calculate them, so one may still be lower.", "At its size, the gap in r²SCAN is typically 20 to 40% too narrow, by our tests, and can be under half the real one."]}, "run_times": {"this_property": ["Our DFT code, r²SCAN single point (10 atoms, 98 k-points): 6 s on 4 vCPUs (Intel Xeon Platinum 8488C).", "Our DFT code, HSE06 single point with band energies (10 atoms, 128 k-points, bands at 1 k-point): 42 s on 16 vCPUs (Intel Xeon).", "Our DFT code, r²SCAN single point with band energies (10 atoms, 192 k-points, bands at 4 k-points): 6 s on 4 vCPUs (Intel Xeon).", "Our DFT code, r²SCAN DFPT Γ-point phonons, permittivity and Born charges with their ground state (10 atoms, 128 k-points, further k-points of its own for the field's response): 19 s on 16 vCPUs (AMD EPYC).", "pydefect, finite-size charge corrections, 141 runs: 2 to 4 s each on 4 vCPUs (AMD EPYC), summing to 7.1 min.", "Its runs, timed or not, include those on the perfect crystal, and any on an element, but not those behind its hull of competing phases."]}}